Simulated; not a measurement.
{"formula": "BaYCuTe3", "space_group": "Cmcm", "property": "Seebeck coefficient against doping and temperature", "of": {"carriers": "electrons"}, "method": {"name": "Boltzmann equation at a constant relaxation time, on r²SCAN's bands with spin–orbit coupling and without rVV10", "program": "The DFT code and BoltzTraP2 26.3.1", "known_error": "In our tests on 18 doped crystals with gaps under 1 eV in r²SCAN, it missed 76 measured coefficients by 24 μV/K in the median, and nine in ten by under 100. Our checks add no k-points between the lines that a note describes, so a value can occasionally be off by several times what they show, above all where many bands cross near an edge, as in a supercell."}, "notes": ["Each mass is that of one parabolic band with as many electrons and the same conductivity or Seebeck coefficient. Those are of the electrons alone, and count the undoped crystal's own among them.", "The values without an axis are for grains of all orientations side by side.", "While one sign of carrier conducts, the coefficient depends on how the relaxation time changes with energy, and not on its length. The second set of values has scattering in proportion to the density of states, which in doped crystals missed measurements by more, nearly always falling short, and sometimes had the wrong sign.", "The highest power factor is sought among the dopings of 10¹⁷ to 10²¹ per cm³ that give the coefficient the carriers' own sign, and leave the Fermi level within 0.5 eV of the gap.", "Doping only moves the Fermi level in the static crystal's bands, which is crude at 10²¹ per cm³. Phonon drag and polarons are left out, and whether the crystal can be so doped or so heated isn't calculated.", "The remaining notes are on the crystal's structure and ground state.", "r²SCAN+rVV10 puts Cu's and Ag's filled d levels too high, so such a compound's gap is typically 0.6 to 1.1 eV too narrow, and can close.", "With spin–orbit coupling a gap in r²SCAN+rVV10 is usually too narrow, so it needn't be nearer the real one than the gap without."], "caution": "Some of these results are doubtful; see the notes after them.", "structure": {"cell": {"a": 4.41, "b": 14.79, "c": 11.355}, "sites": [["Ba", "4c", 0, 0.2507, 0.25], ["Y", "4a", 0, 0, 0], ["Cu", "4c", 0, 0.5334, 0.25], ["Te", "4c", 0, 0.9306, 0.25], ["Te", "8f", 0, 0.3625, 0.5613]], "relaxed_in": "r²SCAN+rVV10", "starting_structure": "a measured one from the Crystallography Open Database"}, "values": {"net_doping_per_cm3": [1e+18, 1e+19, 1e+20, 1e+21], "seebeck_coefficient_microvolt_per_K": {"300 K": [-422, -229, -77, null], "600 K": [-497, -314, -136, null], "900 K": [-182, -350, -181, null]}, "seebeck_coefficient_with_scattering_by_density_of_states_microvolt_per_K": {"300 K": [-378, -189, -50, null], "600 K": [-448, -268, -96, null], "900 K": [-178, -300, -131, null]}, "seebeck_coefficient_by_axis_microvolt_per_K": {"a": {"300 K": [-421, -228, -77, null], "600 K": [-501, -315, -139, null], "900 K": [-250, -358, -187, null]}, "b": {"300 K": [-426, -233, -78, null], "600 K": [-501, -317, -136, null], "900 K": [-182, -347, -174, null]}, "c": {"300 K": [-419, -227, -74, null], "600 K": [-483, -309, -130, null], "900 K": [-27, -329, -171, null]}}, "conductivity_over_relaxation_time_1e18_per_ohm_m_s": {"300 K": [0.055, 0.55, 5.3, null], "600 K": [0.055, 0.53, 5.2, null], "900 K": [0.14, 0.53, 5.0, null]}, "conductivity_over_relaxation_time_by_axis_1e18_per_ohm_m_s": {"a": {"300 K": [0.096, 0.96, 9.2, null], "600 K": [0.095, 0.93, 9.0, null], "900 K": [0.23, 0.93, 8.8, null]}, "b": {"300 K": [0.036, 0.36, 3.6, null], "600 K": [0.037, 0.36, 3.5, null], "900 K": [0.094, 0.36, 3.4, null]}, "c": {"300 K": [0.034, 0.33, 3.1, null], "600 K": [0.033, 0.32, 3.0, null], "900 K": [0.1, 0.31, 2.8, null]}}, "undoped_seebeck_coefficient_microvolt_per_K": {"300 K": 90, "600 K": -4, "900 K": -25}, "undoped_seebeck_coefficient_with_scattering_by_density_of_states_microvolt_per_K": {"300 K": 336, "600 K": 39, "900 K": -49}, "undoped_seebeck_coefficient_by_axis_microvolt_per_K": {"a": {"300 K": 2, "600 K": -90, "900 K": -109}, "b": {"300 K": -41, "600 K": -31, "900 K": -24}, "c": {"300 K": 360, "600 K": 188, "900 K": 140}}, "undoped_conductivity_over_relaxation_time_1e18_per_ohm_m_s": {"300 K": 1.2e-05, "600 K": 0.01, "900 K": 0.13}, "undoped_conductivity_over_relaxation_time_by_axis_1e18_per_ohm_m_s": {"a": {"300 K": 2e-05, "600 K": 0.016, "900 K": 0.2}, "b": {"300 K": 7.2e-06, "600 K": 0.0066, "900 K": 0.086}, "c": {"300 K": 1e-05, "600 K": 0.0083, "900 K": 0.1}}, "undoped_carriers_of_each_sign_per_cm3": {"300 K": 100000000000000.0, "600 K": 9.7e+16, "900 K": 1.3e+18}, "fermi_level_above_the_conduction_band_bottom_eV": {"300 K": [-0.06, 0.01, 0.13, null], "600 K": [-0.18, -0.05, 0.11, null], "900 K": [-0.27, -0.13, 0.08, null]}, "conductivity_mass_in_electron_masses": {"300 K": [0.51, 0.51, 0.53, null], "600 K": [0.53, 0.53, 0.54, null], "900 K": [0.55, 0.55, 0.56, null]}, "seebeck_mass_in_electron_masses": {"300 K": [0.57, 0.57, 0.57, null], "600 K": [0.57, 0.57, 0.58, null], "900 K": [0.58, 0.58, 0.58, null]}, "highest_power_factor_over_relaxation_time_1e10_W_per_m_K2_s": {"300 K": 3.5, "600 K": 9.7, "900 K": 17}, "doping_at_that_power_factor_per_cm3": {"300 K": 4e+19, "600 K": 1e+20, "900 K": 2e+20}, "seebeck_coefficient_at_that_power_factor_microvolt_per_K": {"300 K": -133, "600 K": -134, "900 K": -136}, "gap_of_these_bands_eV": 0.59}, "ground_state": {"method": "r²SCAN+rVV10", "program": "dft", "energy_above_hull_meV_per_atom": 0, "magnetic_order": "none"}, "notes_on_the_results": {"notes": ["The undoped crystal's own electrons and holes change the coefficient by 10 μV/K or more up to 10¹⁸ per cm³ at 600 K and up to 10¹⁹ at 900 K, and the second set's often at heavier doping and lower temperature too. Those values hang on the gap, and on giving electrons and holes the same relaxation time. r²SCAN usually makes a gap too narrow. HSE06 gives these bands a gap of 0.90 eV.", "The bands have a gap of 0.59 eV, against a gap of 0.78 eV without spin–orbit coupling.", "Within 0.3 eV of their bottom, the conduction bands have minima at the zone-boundary point k = (0, 1, 0) (one valley). Here k is in the reciprocal axes of the conventional cell. Valleys with a barrier of under 15 meV between them count as one. Where two bands cross, the interpolation can make the crossing look like a valley.", "The sums count the calculated bands' states within 1.2 eV of the band edges, with BoltzTraP2's limit on the Fermi function's argument (fd._FD_XMAX) set to 60. For the second set, our script finds the mean squared velocity at each energy in bins of 0.005 meV, on up to eight randomly shifted k-meshes.", "BoltzTraP2 interpolated the bands from 228 k-points that symmetry leaves distinct, and misses further points near the edges by about 1 meV. The crystal's lattice planes lie up to 11.4 Å apart, so each k-point near a band edge was put on a line of 12 across the zone, at right angles to those planes. As a check, the sums were repeated with lines of half as many, and with a Fourier series that is smoother from one line to the next, each time with other random shifts. That changes the given tables of Seebeck coefficients and conductivities by 4% or less, with a coefficient's size taken as at least 86 μV/K and at most 500.", "The undoped values hang on the gap, and the coefficient above all on the assumption that electrons and holes have the same relaxation time. At 600 K the two sets disagree even in its sign, so the bands alone don't settle it. At 300 and 600 K they hold only for a perfect crystal, since a real one's defects can outnumber so few carriers.", "A null Seebeck coefficient at one doping is where the Fermi level would lie over 0.5 eV beyond the gap, which wasn't calculated."]}, "run_times": {"this_property": ["r²SCAN single point, 2 runs (12 atoms): 10 s (24 k-points) and 18 s (120 k-points) on 4 vCPUs (AMD EPYC).", "r²SCAN single point with band energies (12 atoms, 80 k-points, bands at 82 k-points): 15 s on 16 vCPUs (AMD EPYC).", "r²SCAN single point with band energies (12 atoms, 80 k-points, bands at 17 k-points): 11 s on 4 vCPUs (AMD EPYC).", "r²SCAN+SOC single point with band energies, 4 runs (12 atoms, 81 k-points): from 33 s (bands at 28 k-points) to 2.3 min (bands at 117 k-points) on 16 vCPUs, summing to 4.6 min.", "BoltzTraP2, band interpolation and Boltzmann transport, 3 runs (12 atoms, 8 bands): from 10 s (228 irreducible k-points) to 13 s (184 irreducible k-points) on 4 vCPUs (Intel Xeon), summing to 35 s.", "BoltzTraP2, band interpolation and search for valleys (12 atoms, 8 bands, 117 irreducible k-points): 2 s on 4 vCPUs (Intel Xeon).", "Together these used 83 vCPU-minutes."]}}